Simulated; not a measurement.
{"formula": "Al2Se2BrCl", "space_group": "Cm", "property": "electric field gradients and quadrupole couplings", "method": {"name": "r²SCAN+rVV10", "program": "dft", "known_error": "In our tests on 74 crystals, 83 quadrupole couplings of various elements lay typically 10% from the measured ones, and within 25% four times in five, though small ones can be far off."}, "notes": ["The gradients are for atoms at rest. Vzz is the tensor's principal value of largest size. A coupling is the size of eQVzz/h, for the isotope's tabulated quadrupole moment Q (Stone, IAEA, INDC(NDS)-0833, 2021). A site's number counts its element's sites in the structure's order.", "The remaining notes are on the crystal's structure and ground state.", "The gap in r²SCAN+rVV10 is typically 20 to 30% too narrow, by our tests."], "caution": "Some of these results are doubtful; see the notes after them.", "values": {"sites": {"Al1": {"Vzz_1e21_V_per_m2": -1.91, "asymmetry": 0.38, "isotope": "27Al", "quadrupole_coupling_size_MHz": 6.75, "highest_NQR_line_MHz": 1.97}, "Al2": {"Vzz_1e21_V_per_m2": -1.43, "asymmetry": 0.42, "isotope": "27Al", "quadrupole_coupling_size_MHz": 5.07, "highest_NQR_line_MHz": 1.47}, "Se1": {"Vzz_1e21_V_per_m2": 5.95, "asymmetry": 0.7}, "Se2": {"Vzz_1e21_V_per_m2": 5.94, "asymmetry": 0.84}, "Br": {"Vzz_1e21_V_per_m2": 31.0, "asymmetry": 0.14, "isotope": "79Br", "quadrupole_coupling_size_MHz": 232, "highest_NQR_line_MHz": 116}, "Cl": {"Vzz_1e21_V_per_m2": 13.2, "asymmetry": 0.08, "Vzz_axis": "towards a neighbouring Al", "isotope": "35Cl", "quadrupole_coupling_size_MHz": 26.0, "highest_NQR_line_MHz": 13.0}}}, "structure": {"cell": {"a": 14.298, "b": 3.799, "c": 6.752, "beta": 117.53}, "sites": [["Al", "2a", 0, 0, 0], ["Al", "2a", 0.3521, 0, 0.1012], ["Se", "2a", 0.544, 0, 0.2509], ["Se", "2a", 0.8072, 0, 0.8506], ["Br", "2a", 0.2935, 0, 0.3591], ["Cl", "2a", 0.0571, 0, 0.7634]], "relaxed_in": "r²SCAN+rVV10", "starting_structure": "a calculated one from the Open Quantum Materials Database"}, "ground_state": {"method": "r²SCAN+rVV10", "program": "dft", "energy_above_hull_meV_per_atom": 9, "magnetic_order": "none"}, "notes_on_the_results": {"notes": ["By Löwdin's projections, Cl's p orbital along the axis of Vzz holds 1.67 electrons, and the two across it 1.89 each on average. These counts move charge from anions to cations, so they compare only between sites with like neighbours, and to about 0.03 electron. In our tests such counts followed large changes of a gradient, but not always those of about 10%.", "Where the asymmetry is near 1, Vzz's sign and axis say little."]}, "run_times": {"this_property": ["r²SCAN+rVV10 single point with electric field gradients (6 atoms, 240 k-points): 42 s on 4 vCPUs (Intel Xeon).", "r²SCAN+rVV10 single point (6 atoms, 240 k-points): 16 s on 4 vCPUs (AMD EPYC).", "Together these used 3.9 vCPU-minutes."]}}